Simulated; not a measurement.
{"formula": "Ag2GeTe3", "space_group": "Cc", "property": "second-order optical susceptibility", "method": {"name": "r²SCAN perturbation theory to third order, for the electrons at low frequency with the ions held, on the structure from r²SCAN+rVV10", "program": "The DFT code, with our own scripts for the figures over directions", "known_error": "The error of these figures isn't known, since our tests against measurement counted no such run."}, "notes": ["The response has local fields but no excitons, and keeps r²SCAN's own gap, which is about 0.2 eV on its k-mesh, though a mesh can miss the band edges.", "The remaining notes are on the crystal's structure and ground state.", "r²SCAN+rVV10 puts Cu's and Ag's filled d levels too high, so such a compound's gap is typically 0.6 to 1.1 eV too narrow, and can close.", "With spin–orbit coupling a gap in r²SCAN+rVV10 is usually too narrow, so it needn't be nearer the real one than the gap without."], "caution": "Some of these results are doubtful; see the notes after them.", "structure": {"cell": {"a": 7.511, "b": 13.495, "c": 7.538, "beta": 106.66}, "sites": [["Ag", "4a", 0, 0.0948, 0], ["Ag", "4a", 0.048, 0.2653, 0.5526], ["Ge", "4a", 0.0453, 0.4183, 0.0455], ["Te", "4a", 0.4252, 0.2384, 0.6688], ["Te", "4a", 0.4015, 0.4154, 0.1215], ["Te", "4a", 0.3971, 0.073, 0.175]], "relaxed_in": "r²SCAN+rVV10", "starting_structure": "a calculated one from the Open Quantum Materials Database"}, "values": {"powder_d_pm_per_V": null, "largest_d_with_pump_and_harmonic_polarised_alike_pm_per_V": null}, "ground_state": {"method": "r²SCAN+rVV10", "program": "dft", "energy_above_hull_meV_per_atom": 13, "magnetic_order": "none"}, "notes_on_the_results": {"notes": ["This run failed a check, so its figures are only in these notes, as calculated, and aren't given as values. In r²SCAN+rVV10 the gap is only 0.18 eV, under our limit of 0.3 eV, below which a response of third order may be far off. In r²SCAN+rVV10 the least direct gap is only 0.23 eV, under our limit of 0.7 eV, below which a response of third order depends strongly on the gap, and may not be converged.", "d = χ⁽²⁾/2 in pm/V, with x along a, y along b and z normal to both: d₁₂ = −2056, d₃₂ = +1777, d₃₃ = −1173, d₁₁ = +1134, d₁₃ = +524, d₃₁ = +359, and symmetry gives the rest.", "Kurtz and Perry's root mean square over orientations, as for a powder, is 1779 pm/V. With the pump and its harmonic polarised alike, d reaches 2976 pm/V, at θ = 70° from z and φ = 117° from x.", "The electrons' refractive index at low frequency is 3.853 for light polarised at θ = 68° from z and φ = 0° from x; 4.099 along b; 4.330 at θ = 22° from z and φ = 180° from x (x lies along a, and z is normal to a and b). Miller's ratio, the powder's d over the cube of the mean susceptibility of 15.8, is 0.451 pm/V. The run bounds its own numerical error at 19.2 pm/V in an entry of d.", "Spin–orbit coupling, which this response leaves out, closes the crystal's calculated gap, and if it closes the real one these values don't hold.", "The remaining notes are on the crystal's structure and ground state.", "The crystal's relaxation moved far from the starting structure."]}, "run_times": {"this_property": ["r²SCAN DFPT Raman tensors and χ⁽²⁾ with their ground state (12 atoms, 3×3×3 k-mesh, 490-point k-mesh for the density and further k-points of its own for the field's response): 2.9 h on 16 vCPUs (Intel Xeon)."]}}